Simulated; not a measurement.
{"formula": "Na2PdF4", "space_group": "P2_1/c", "property": "surface energy and band edges", "of": {"face": "(1 1 -1)", "termination": "F, with F at 0.60 Å and F at 0.80 Å beneath it as cut"}, "method": {"name": "r²SCAN on a slab, with HSE06 for the band edges that are marked so", "program": "dft", "known_error": "In our tests on ten faces, ionisation energies were on average 0.4 eV off in HSE06 and 0.8 in r²SCAN, and up to 1.1 and 1.7 too low (MgO), and seven faces' affinities 0.3 and 0.4 eV off on average, and up to 0.9 and 1.2; the surface energy is untested."}, "notes": ["The cut breaks 15.0 Na–F (2.26 to 2.41 Å) bonds per nm², for the two new faces together.", "The slab is bare and stoichiometric. A learned potential (PET-OMat) chose its cut and starting positions, from which r²SCAN relaxed it, with its middle held. A reconstruction may have been missed.", "The remaining notes are on the crystal's structure and ground state.", "In our tests on compounds of Rh, Ir, Pd, Pt or Au with oxygen or a halogen, the gap in r²SCAN was typically 30 to 50% narrower than HSE06's, which may itself be too wide."], "caution": "The crystal's structure or ground state is in some doubt; see the notes after the results.", "values": {"surface_energy_J_per_m2": 0.32, "ionisation_energy_eV": 5.86, "electron_affinity_eV": 4.11, "ionisation_energy_hse06_eV": 6.96, "electron_affinity_hse06_eV": 3.32, "gap_at_face_eV": 1.75, "tensile_surface_stress_averaged_over_directions_N_per_m": 0.3, "outer_atoms_move_out_from_slab_middle_A": {"F": -0.23}}, "structure": {"cell": {"a": 3.396, "b": 5.581, "c": 9.929, "beta": 93.99}, "sites": [["Na", "4e", 0.2795, 0.0437, 0.3488], ["Pd", "2a", 0, 0, 0], ["F", "4e", 0.2153, 0.1942, 0.5738], ["F", "4e", 0.2166, 0.6796, 0.661]], "relaxed_in": "r²SCAN", "starting_structure": "a calculated one from the Materials Project", "slab": {"atoms": 84, "thickness_A": 17.0, "surface_cell": {"a": 6.53, "b": 10.27, "gamma": 97.9}}}, "ground_state": {"method": "r²SCAN", "program": "dft", "energy_above_hull_meV_per_atom": 0, "magnetic_order": "none"}, "notes_on_the_results": {"notes": ["The remaining notes are on the crystal's structure and ground state.", "One compound that might be among its lowest competing phases, Na₁₇Pd₁₅F₄₈ (from the Materials Project, space group P1, with 160 atoms in its primitive cell), went uncalculated, so the energy above the hull may be too low."]}, "run_times": {"this_property": ["The learned potential PET-OMat, first guess at the structure, which DFT may not use (14 atoms): 13 s on 4 vCPUs (AMD EPYC).", "The learned potential PET-OMat, screening and relaxations of candidate slabs, 3 runs (at most 128 atoms): from 44 s (1 face) to 13 min (14 faces) on 16 vCPUs (AMD EPYC), summing to 15 min.", "r²SCAN relaxation in a fixed cell, 6 runs (cell with vacuum): from 17 s (28 atoms, 15 k-points, 5 steps) to 45 s (42 atoms, 15 k-points, 9 steps) on 16 vCPUs (AMD EPYC), summing to 2.9 min.", "r²SCAN single point, 7 runs (cell with vacuum): from 10 s (56 atoms, 4 k-points) to 43 s (84 atoms, 8 k-points) on 16 vCPUs (AMD EPYC), summing to 2.7 min.", "r²SCAN single point, 5 runs: from 11 s (14 atoms, 72 k-points) to 38 s (28 atoms, 24 k-points, cell with vacuum) on 4 vCPUs (AMD EPYC), summing to 93 s.", "r²SCAN single point with band energies, 3 runs (cell with vacuum): from 55 s (42 atoms, 24 k-points, bands at 37 k-points) to 64 s (84 atoms, 12 k-points, bands at 18 k-points) on 16 vCPUs (AMD EPYC), summing to 3.0 min.", "r²SCAN single point with band energies, 2 runs (14 atoms, bands at 1 k-point): 9 s (36 k-points) and 10 s (48 k-points) on 4 vCPUs (AMD EPYC).", "HSE06 single point with band energies (14 atoms, 48 k-points, bands at 2 k-points): 15 s on 16 vCPUs (AMD EPYC).", "HSE06 single point, 3 runs (cell with vacuum): from 33 s (28 atoms, 12 k-points) to 94 s (56 atoms, 6 k-points) on 16 vCPUs (AMD EPYC), summing to 3.3 min.", "Together these used 7.4 vCPU-hours.", "These runs were for 3 cuts of its faces together."]}}